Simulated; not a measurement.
{"series": "Ions by the loss of H from chloroethanes, in the gas", "what_changes": "the number and places of the chlorines", "about": "These values are gathered from the members' own records, and the series may have further members that aren't given here. A pair of members is compared in the methods that have both. The methods disagree on it if two put it in opposite orders, each by more than any stated margin, and it's otherwise too close to tell if one is within that margin. Signs are counted likewise. A percentage is null where the mean size is within the margin. Agreement between methods doesn't show that they're right.", "quantities": [{"quantity": "the threshold at 0 K of dissociative attachment, with the electron on what is lost, in eV", "methods_and_checks": ["A threshold is the least energy that an electron has to bring for the parts at rest, with no barrier or resonance calculated, and a negative one means that the step gives out energy. Single points in PySCF, in a triple-zeta basis with diffuse functions (quadruple zeta for CCSD(T)), on ωB97X-D3(BJ) structures, with a shared spin–orbit shift and, unless the value is vertical, zero-point energy. A member may never have been made. Each ion has the lowest form that any start reached. Other isomers weren't searched for, and may lie lower. Thresholds of attachment aren't checked against measurements."], "members": [{"member": "e⁻ + C2H6 → C2H5 + H⁻", "ωB97M-V": 3.5, "PBE0-D3(BJ)": 3.54, "r²SCAN-D4": 3.37, "B2GP-PLYP-D3(BJ)": 3.68, "CCSD(T)": 3.56}, {"member": "e⁻ + C2H5Cl → CH2ClCH2 + H⁻", "ωB97M-V": 3.53, "PBE0-D3(BJ)": 3.56, "r²SCAN-D4": 3.38, "B2GP-PLYP-D3(BJ)": 3.7, "CCSD(T)": 3.58}, {"member": "e⁻ + C2H5Cl → CH3CHCl + H⁻", "ωB97M-V": 3.34, "PBE0-D3(BJ)": 3.34, "r²SCAN-D4": 3.18, "B2GP-PLYP-D3(BJ)": 3.52, "CCSD(T)": 3.4}, {"member": "e⁻ + CH2ClCH2Cl → CH2ClCHCl + H⁻", "ωB97M-V": 3.34, "PBE0-D3(BJ)": 3.35, "r²SCAN-D4": 3.18, "B2GP-PLYP-D3(BJ)": 3.53, "CCSD(T)": 3.42}, {"member": "e⁻ + CH3CCl3 → CCl3CH2 + H⁻", "ωB97M-V": 3.62, "PBE0-D3(BJ)": 3.64, "r²SCAN-D4": 3.46, "B2GP-PLYP-D3(BJ)": 3.8, "CCSD(T)": 3.68}], "agreement": {"margin": 0.05, "all methods": {"on_each_member's_sign": {"agree": 5, "disagree": 0}, "on_each_pair's_order": {"agree": 8, "disagree": 0, "too_close_to_tell": 2}}, "PBE0-D3(BJ) against ωB97M-V": {"on_each_member's_sign": {"agree": 5, "disagree": 0}, "on_each_pair's_order": {"agree": 8, "disagree": 0, "too_close_to_tell": 2}, "mean_difference": 0.02, "mean_absolute_difference_as_percent_of_the_mean_size": 0.6, "mean_absolute_difference_in_changes_between_members_as_percent_of_their_mean_size": 13.3}, "r²SCAN-D4 against ωB97M-V": {"on_each_member's_sign": {"agree": 5, "disagree": 0}, "on_each_pair's_order": {"agree": 8, "disagree": 0, "too_close_to_tell": 2}, "mean_difference": -0.152, "mean_absolute_difference_as_percent_of_the_mean_size": 4.4, "mean_absolute_difference_in_changes_between_members_as_percent_of_their_mean_size": 9.3}, "B2GP-PLYP-D3(BJ) against ωB97M-V": {"on_each_member's_sign": {"agree": 5, "disagree": 0}, "on_each_pair's_order": {"agree": 8, "disagree": 0, "too_close_to_tell": 2}, "mean_difference": 0.18, "mean_absolute_difference_as_percent_of_the_mean_size": 5.2, "mean_absolute_difference_in_changes_between_members_as_percent_of_their_mean_size": 5.3}, "CCSD(T) against ωB97M-V": {"on_each_member's_sign": {"agree": 5, "disagree": 0}, "on_each_pair's_order": {"agree": 8, "disagree": 0, "too_close_to_tell": 2}, "mean_difference": 0.062, "mean_absolute_difference_as_percent_of_the_mean_size": 1.8, "mean_absolute_difference_in_changes_between_members_as_percent_of_their_mean_size": 8.0}}}, {"quantity": "the threshold at 0 K of dissociative ionisation, in eV", "methods_and_checks": ["A threshold is the least energy that an electron has to bring for the parts at rest, with no barrier or resonance calculated, and a negative one means that the step gives out energy. Single points in PySCF, in a triple-zeta basis with diffuse functions (quadruple zeta for CCSD(T)), on ωB97X-D3(BJ) structures, with a shared spin–orbit shift and, unless the value is vertical, zero-point energy. A member may never have been made. Each ion has the lowest form that any start reached. Other isomers weren't searched for, and may lie lower. The check that follows covers only the members that are marked as within it. On 16 measured thresholds of dissociative ionisation (of halomethanes, three hydrides and three carbonyls), ωB97M-V is off by a mean of 0.25 eV (2.1%), which passes the limit of 3% that was set beforehand, as do its trends."], "members": [{"member": "e⁻ + C2H6 → C2H5⁺ + H + 2 e⁻", "note": "It's within the check.", "ωB97M-V": 12.26, "PBE0-D3(BJ)": 12.29, "r²SCAN-D4": 12.33, "B2GP-PLYP-D3(BJ)": 12.28, "CCSD(T)": 12.37}, {"member": "e⁻ + C2H5Cl → CH2ClCH2⁺ (rearranged) + H + 2 e⁻", "note": "CH2ClCH2⁺ has 1 stretched or broken C–H bond (2.06 Å) and 1 new C–H contact at a bonding distance (1.10 Å). So this value isn't comparable with an intact ion's.", "ωB97M-V": 11.85, "PBE0-D3(BJ)": 11.81, "r²SCAN-D4": 11.77, "B2GP-PLYP-D3(BJ)": 11.84, "CCSD(T)": 11.98}, {"member": "e⁻ + C2H5Cl → CH3CHCl⁺ + H + 2 e⁻", "note": "It's within the check.", "ωB97M-V": 11.85, "PBE0-D3(BJ)": 11.81, "r²SCAN-D4": 11.77, "B2GP-PLYP-D3(BJ)": 11.84, "CCSD(T)": 11.98}, {"member": "e⁻ + CH2ClCH2Cl → CH2ClCHCl⁺ + H + 2 e⁻", "note": "It's within the check.", "ωB97M-V": 12.2, "PBE0-D3(BJ)": 12.11, "r²SCAN-D4": 12.08, "B2GP-PLYP-D3(BJ)": 12.19, "CCSD(T)": 12.32}, {"member": "e⁻ + CH3CCl3 → CCl3CH2⁺ (rearranged) + H + 2 e⁻", "note": "CCl3CH2⁺ has 1 stretched or broken C–Cl bond (2.52 Å) and 1 new C–Cl contact at a bonding distance (1.78 Å). So this value isn't comparable with an intact ion's.", "ωB97M-V": 11.93, "PBE0-D3(BJ)": 11.8, "r²SCAN-D4": 11.77, "B2GP-PLYP-D3(BJ)": 11.88, "CCSD(T)": 12.05}], "agreement": {"margin": 0.05, "all methods": {"on_each_member's_sign": {"agree": 5, "disagree": 0}, "on_each_pair's_order": {"agree": 6, "disagree": 0, "too_close_to_tell": 4}}, "PBE0-D3(BJ) against ωB97M-V": {"on_each_member's_sign": {"agree": 5, "disagree": 0}, "on_each_pair's_order": {"agree": 7, "disagree": 0, "too_close_to_tell": 3}, "mean_difference": -0.054, "mean_absolute_difference_as_percent_of_the_mean_size": 0.5, "mean_absolute_difference_in_changes_between_members_as_percent_of_their_mean_size": 31.6}, "r²SCAN-D4 against ωB97M-V": {"on_each_member's_sign": {"agree": 5, "disagree": 0}, "on_each_pair's_order": {"agree": 7, "disagree": 0, "too_close_to_tell": 3}, "mean_difference": -0.074, "mean_absolute_difference_as_percent_of_the_mean_size": 0.8, "mean_absolute_difference_in_changes_between_members_as_percent_of_their_mean_size": 42.7}, "B2GP-PLYP-D3(BJ) against ωB97M-V": {"on_each_member's_sign": {"agree": 5, "disagree": 0}, "on_each_pair's_order": {"agree": 7, "disagree": 0, "too_close_to_tell": 3}, "mean_difference": -0.012, "mean_absolute_difference_as_percent_of_the_mean_size": 0.2, "mean_absolute_difference_in_changes_between_members_as_percent_of_their_mean_size": 12.0}, "CCSD(T) against ωB97M-V": {"on_each_member's_sign": {"agree": 5, "disagree": 0}, "on_each_pair's_order": {"agree": 8, "disagree": 0, "too_close_to_tell": 2}, "mean_difference": 0.122, "mean_absolute_difference_as_percent_of_the_mean_size": 1.0, "mean_absolute_difference_in_changes_between_members_as_percent_of_their_mean_size": 4.3}}}, {"quantity": "the threshold at 0 K of dissociative attachment, with the electron on what remains, in eV", "methods_and_checks": ["A threshold is the least energy that an electron has to bring for the parts at rest, with no barrier or resonance calculated, and a negative one means that the step gives out energy. Single points in PySCF, in a triple-zeta basis with diffuse functions (quadruple zeta for CCSD(T)), on ωB97X-D3(BJ) structures, with a shared spin–orbit shift and, unless the value is vertical, zero-point energy. A member may never have been made. Each ion has the lowest form that any start reached. Other isomers weren't searched for, and may lie lower. Thresholds of attachment aren't checked against measurements."], "members": [{"member": "e⁻ + C2H6 → C2H5⁻ + H", "ωB97M-V": 4.51, "PBE0-D3(BJ)": 4.51, "r²SCAN-D4": 4.48, "B2GP-PLYP-D3(BJ)": 4.53, "CCSD(T)": 4.5}, {"member": "e⁻ + C2H5Cl → CH2ClCH2⁻ (as loosely held pieces) + H", "note": "CH2ClCH2⁻ has 1 stretched or broken C–Cl bond (3.63 Å). Without the long bond, its pieces are C2H4 (Hirshfeld charge -0.13) and Cl (Hirshfeld charge -0.87). So this value isn't comparable with an intact ion's.", "ωB97M-V": 1.34, "PBE0-D3(BJ)": 1.45, "r²SCAN-D4": 1.38, "B2GP-PLYP-D3(BJ)": 1.29, "CCSD(T)": 1.3}, {"member": "e⁻ + C2H5Cl → CH3CHCl⁻ + H", "ωB97M-V": 3.59, "PBE0-D3(BJ)": 3.61, "r²SCAN-D4": 3.55, "B2GP-PLYP-D3(BJ)": 3.61, "CCSD(T)": 3.6}, {"member": "e⁻ + CH2ClCH2Cl → CH2ClCHCl⁻ (as loosely held pieces) + H", "note": "CH2ClCHCl⁻ has 1 stretched or broken C–Cl bond (3.58 Å). Without the long bond, its pieces are C2H3Cl (Hirshfeld charge -0.18) and Cl (Hirshfeld charge -0.82). So this value isn't comparable with an intact ion's.", "ωB97M-V": 1.0, "PBE0-D3(BJ)": 1.08, "r²SCAN-D4": 0.98, "B2GP-PLYP-D3(BJ)": 0.95, "CCSD(T)": 0.98}, {"member": "e⁻ + CH3CCl3 → CCl3CH2⁻ (as loosely held pieces) + H", "note": "CCl3CH2⁻ has 1 stretched or broken C–Cl bond (4.45 Å). Without the long bond, its pieces are C2H2Cl2 (Hirshfeld charge -0.17) and Cl (Hirshfeld charge -0.83). So this value isn't comparable with an intact ion's.", "ωB97M-V": 0.9, "PBE0-D3(BJ)": 0.91, "r²SCAN-D4": 0.86, "B2GP-PLYP-D3(BJ)": 0.85, "CCSD(T)": 0.9}], "agreement": {"margin": 0.05, "all methods": {"on_each_member's_sign": {"agree": 5, "disagree": 0}, "on_each_pair's_order": {"agree": 10, "disagree": 0}}, "PBE0-D3(BJ) against ωB97M-V": {"on_each_member's_sign": {"agree": 5, "disagree": 0}, "on_each_pair's_order": {"agree": 10, "disagree": 0}, "mean_difference": 0.044, "mean_absolute_difference_as_percent_of_the_mean_size": 1.9, "mean_absolute_difference_in_changes_between_members_as_percent_of_their_mean_size": 3.0}, "r²SCAN-D4 against ωB97M-V": {"on_each_member's_sign": {"agree": 5, "disagree": 0}, "on_each_pair's_order": {"agree": 10, "disagree": 0}, "mean_difference": -0.018, "mean_absolute_difference_as_percent_of_the_mean_size": 1.5, "mean_absolute_difference_in_changes_between_members_as_percent_of_their_mean_size": 1.8}, "B2GP-PLYP-D3(BJ) against ωB97M-V": {"on_each_member's_sign": {"agree": 5, "disagree": 0}, "on_each_pair's_order": {"agree": 10, "disagree": 0}, "mean_difference": -0.022, "mean_absolute_difference_as_percent_of_the_mean_size": 1.7, "mean_absolute_difference_in_changes_between_members_as_percent_of_their_mean_size": 2.1}, "CCSD(T) against ωB97M-V": {"on_each_member's_sign": {"agree": 5, "disagree": 0}, "on_each_pair's_order": {"agree": 10, "disagree": 0}, "mean_difference": -0.012, "mean_absolute_difference_as_percent_of_the_mean_size": 0.7, "mean_absolute_difference_in_changes_between_members_as_percent_of_their_mean_size": 1.2}}}]}